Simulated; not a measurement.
{"formula": "Ag2Au3", "space_group": "I4/mmm", "property": "relaxed structure and formation energy", "method": {"name": "r²SCAN", "program": "dft", "known_error": "On alloys and other crystals with few anions or none in our tests, it missed measured formation enthalpies by 0.05 eV per atom and volumes by 1.5% on average. Its competing phases and elements may have used one too. Put on one zero, their energies agreed within 0.13 meV per atom in nine of ten, but about one magnetic run in fifty ended in another state."}, "notes": ["A learned potential took the relaxation's first steps, and DFT finished it. No distortion of lower symmetry was looked for, except any that an order of spins or orbitals brings, so the crystal may be unstable against one.", "The values with spin–orbit coupling rest on a further run, with no atom moved. All the others leave it out.", "The hull is built from a list of measured and predicted phases of these elements, in the same method. Most of those were relaxed by a learned potential and then loosely by DFT, which in a few left the potential's cell as it was.", "In our tests the cohesive energies of 22 transition metals missed by 0.4 eV per atom on average, and a compound carries its elements' errors in proportion.", "The states at the Fermi level are averaged over about 0.1 eV.", "A label such as Au1 counts that element's sites, in the structure's order.", "The formation energy is relative to fcc Ag and fcc Au."], "structure": {"cell": {"a": 2.894, "c": 20.769}, "sites": [["Ag", "4e", 0, 0, 0.4], ["Au", "2a", 0, 0, 0], ["Au", "4e", 0, 0, 0.1991]], "relaxed_in": "r²SCAN", "before_relaxation": {"source": "a calculated one from the Alexandria database", "space_group": "I4/mmm", "cell": {"a": 2.918, "c": 21.067}, "sites": [["Ag", "4e", 0, 0, 0.4001], ["Au", "2a", 0, 0, 0], ["Au", "4e", 0, 0, 0.1992]]}}, "values": {"formation_energy_eV_per_atom": -0.065, "energy_above_hull_meV_per_atom": 6, "cohesive_energy_eV_per_atom": 3.27, "band_gap_eV": 0.0, "states_at_fermi_level_per_eV_per_atom": 0.26, "unenhanced_sommerfeld_coefficient_mJ_per_K2_per_mol_of_atoms": 0.61, "density_g_per_cm3": 15.4, "volume_Å3_per_atom": 17.4, "magnetic_order": "none", "formation_energy_with_spin_orbit_eV_per_atom": -0.063, "band_gap_with_spin_orbit_eV": 0.0, "states_at_fermi_level_with_spin_orbit_per_eV_per_atom": 0.26, "dimensions_of_bonding": 3, "is_polar": false, "nearest_neighbours_Å": {"Ag–Ag": 2.89, "Au–Au": 2.89}, "neighbours": {"Ag": "4 Ag at 2.89 Å and 8 Au (4 at 2.90 and 4 at 2.92 Å) [cuboctahedron]", "Au1": "4 Au at 2.89 Å and 8 Ag at 2.92 Å [cuboctahedron]", "Au2": "8 Au (4 at 2.89 and 4 at 2.94 Å) and 4 Ag at 2.90 Å [cuboctahedron]"}, "lowest_mixture_of_other_formulas": [{"formula": "AgAu", "space_group": "P4/mmm", "share_of_atoms": 0.6, "formation_energy_eV_per_atom": -0.079, "structure_is_by_analogy": true}, {"formula": "AgAu3", "space_group": "Pm-3m", "share_of_atoms": 0.4, "formation_energy_eV_per_atom": -0.06, "structure_is_from": "the Materials Project"}], "energy_above_that_mixture_meV_per_atom": 6}, "notes_on_the_results": {"notes": ["Another structure of this formula, one from OQMD in space group P4/m, lies 6 meV per atom below the crystal. That structure has a formation energy of −0.071 eV per atom and 17.4 Å³ per atom, and is listed with 10 atoms in its primitive cell. On its own mesh of k-points, that structure's gap is zero in r²SCAN.", "No lower state came from starting with parallel spins."]}, "run_times": {"relaxation_and_ground_state": ["The learned potential PET-MAD, first guess at the structure, which DFT may not use (5 atoms): 11 s on 4 vCPUs (AMD EPYC).", "r²SCAN single point, 5 runs (5 atoms): from 3 s (400 k-points, light settings) to 8 s (400 k-points, spin-polarised, light settings) on 4 vCPUs (AMD EPYC), summing to 27 s.", "r²SCAN relaxation (5 atoms, 484 k-points, 6 steps): 9 s on 4 vCPUs (AMD EPYC).", "r²SCAN single point with band energies (5 atoms, 484 k-points, bands at 218 k-points): 12 s on 4 vCPUs (AMD EPYC).", "r²SCAN single point with density of states (5 atoms, 200 k-points, 1,600-point k-mesh for the density of states): 7 s on 4 vCPUs (AMD EPYC).", "r²SCAN+SOC single point with density of states (5 atoms, 200 k-points, 1,600-point k-mesh for the density of states): 9 s on 16 vCPUs (AMD EPYC).", "Together these used 6.8 vCPU-minutes."]}}